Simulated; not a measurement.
{"formula": "Ba11Nb6S28", "space_group": "P1", "property": "relaxed structure and formation energy", "method": {"name": "r²SCAN+rVV10", "program": "dft"}, "notes": ["DFT took every step of the relaxation. No distortion of lower symmetry was looked for, except any that an order of spins or orbitals brings, so the crystal may be unstable against one.", "The hull is built from a list of measured and predicted phases of these elements, in the same method. Most of those were relaxed by a learned potential and then loosely by DFT, which in a few left the potential's cell as it was.", "In our tests the cohesive energies of 22 transition metals missed by 0.4 eV per atom on average, and a compound carries its elements' errors in proportion.", "A label such as Ba1 counts that element's sites, in the structure's order.", "The formation energy is relative to bcc Ba, bcc Nb and orthorhombic S₈."], "caution": "Some of these results are doubtful; see the notes after them.", "values": {"formation_energy_eV_per_atom": -1.78, "energy_above_hull_meV_per_atom": 0, "cohesive_energy_eV_per_atom": 5.14, "band_gap_eV": 0.78, "gap_is_direct": false, "least_direct_gap_eV": 0.85, "density_g_per_cm3": 4.3, "volume_Å3_per_atom": 25.46, "magnetic_order": "none", "dimensions_of_bonding": 3, "is_polar": true, "nearest_neighbours_Å": {"S–S": 2.09, "Nb–S": 2.24, "Ba–S": 3.05}, "neighbours": {"Ba1": "9 S at 3.13 to 3.56 Å [1 more S at 4.11 Å]", "Ba2": "9 S at 3.17 to 3.82 Å and 1 Nb at 3.72 Å [1 more S at 4.37 Å]", "Ba3 and Ba11": "11 S at 3.15 to 3.71 Å", "Ba4 and Ba9": "12 S at 3.25 to 3.94 Å [BaS₁₂ anticuboctahedron]", "Ba5": "11 S at 3.28 to 3.64 Å [1 more S at 4.08 Å]", "Ba6 and Ba8": "10 S at 3.05 to 3.57 Å [1 more S at 3.98 to 4.02 Å]", "Ba7": "10 S at 3.10 to 3.85 Å and 1 Nb at 3.81 Å", "Ba10": "12 S (11 at 3.36 to 3.61 and 1 at 4.06 Å) and 4 Nb at 4.00 to 4.29 Å [BaS₁₂ anticuboctahedron]", "Nb1, Nb3 and Nb4": "6 S at 2.26 to 2.88 Å [NbS₆ octahedron, uneven bonds, angles 77 to 103°]", "Nb2 and Nb5": "6 S at 2.32 to 2.62 Å [NbS₆ octahedron, uneven bonds, angles 80 to 98°]", "Nb6": "6 S (5 at 2.24 to 2.61 and 1 at 3.00 Å) [NbS₆ octahedron, uneven bonds, angles 75 to 103°]", "S1, S2, S7, S21, S27 and S28": "2 Nb (1 at 2.32 to 2.40 and 1 at 2.71 to 3.00 Å) and 4 Ba at 3.17 to 3.59 Å", "S3, S5, S20, S23 and S26": "1 Nb at 2.28 to 2.40 Å and 5 Ba at 3.13 to 3.85 Å", "S4 and S24": "1 S at 2.09 Å and 4 Ba at 3.10 to 3.21 Å", "S6, S10, S11, S17 and S25": "1 Nb at 2.26 to 2.35 Å and 4 Ba at 3.17 to 3.57 Å", "S8, S13, S15 and S22": "2 Nb at 2.45 to 2.64 Å (80 to 82° apart) and 4 Ba at 3.23 to 3.70 Å", "S9": "1 Nb at 2.27 Å and 4 Ba (3 at 3.19 to 3.35 and 1 at 3.87 Å)", "S12 and S16": "2 Nb at 2.45 to 2.61 Å (81 to 83° apart) and 4 Ba (3 at 3.16 to 3.46 and 1 at 3.94 to 4.06 Å)", "S14": "1 S at 2.12 Å and 5 Ba at 3.15 to 3.56 Å", "S18": "1 S at 2.12 Å and 4 Ba at 3.05 to 3.82 Å", "S19": "1 Nb at 2.24 Å and 2 Ba at 3.17 and 3.31 Å"}, "shortest_distances_of_other_pairs_Å": {"Nb–Nb": 3.29}, "lowest_mixture_of_other_formulas": [{"formula": "Ba3Nb2S9", "space_group": "P2_1/c", "share_of_atoms": 0.716, "formation_energy_eV_per_atom": -1.677, "structure_is_by_analogy": true}, {"formula": "Ba8Nb7S24", "space_group": "P2_1/c", "share_of_atoms": 0.173, "formation_energy_eV_per_atom": -1.746, "structure_is_from": "the Materials Project"}, {"formula": "BaS", "space_group": "Fm-3m", "share_of_atoms": 0.111, "formation_energy_eV_per_atom": -2.448, "structure_is_from": "the Materials Project"}], "energy_above_that_mixture_meV_per_atom": -5}, "structure": {"cell": {"a": 6.812, "b": 12.003, "c": 14.406, "alpha": 97.83, "beta": 100.73, "gamma": 90.82}, "sites": [["Ba", "1a", 0, 0, 0], ["Ba", "1a", 0.0969, 0.6539, 0.0177], ["Ba", "1a", 0.1412, 0.3847, 0.2222], ["Ba", "1a", 0.2425, 0.7427, 0.4054], ["Ba", "1a", 0.3408, 0.4448, 0.609], ["Ba", "1a", 0.418, 0.8092, 0.8014], ["Ba", "1a", 0.512, 0.2163, -0.0015], ["Ba", "1a", 0.6646, 0.8635, 0.2193], ["Ba", "1a", 0.7283, 0.2413, 0.4026], ["Ba", "1a", 0.8513, 0.9389, 0.6201], ["Ba", "1a", 0.9383, 0.3017, 0.7953], ["Nb", "1a", 0.1758, 0.047, 0.2643], ["Nb", "1a", 0.2649, 0.1038, 0.4984], ["Nb", "1a", 0.4151, 0.1164, 0.7305], ["Nb", "1a", 0.6663, 0.5441, 0.2847], ["Nb", "1a", 0.8167, 0.6101, 0.5193], ["Nb", "1a", 0.9018, 0.61, 0.7556], ["S", "1a", 0.1091, 0.6959, 0.6115], ["S", "1a", 0.0833, 0.1897, 0.6085], ["S", "1a", 0.1351, 0.8702, 0.1751], ["S", "1a", 0.1788, 0.3902, 0.0038], ["S", "1a", 0.1881, 0.0657, 0.8214], ["S", "1a", 0.2223, 0.5575, 0.8105], ["S", "1a", 0.2328, 0.2428, 0.3971], ["S", "1a", 0.3454, 0.9464, 0.6067], ["S", "1a", 0.345, 0.1362, 0.1724], ["S", "1a", 0.3941, 0.6281, 0.2104], ["S", "1a", 0.4528, 0.3074, 0.7922], ["S", "1a", 0.4641, 0.9961, 0.3825], ["S", "1a", 0.498, 0.4989, 0.4166], ["S", "1a", 0.5123, 0.9337, 0.0161], ["S", "1a", 0.5867, 0.1775, 0.5947], ["S", "1a", 0.6177, 0.687, 0.6362], ["S", "1a", 0.6391, 0.3682, 0.2031], ["S", "1a", 0.5671, 0.7596, 0.0046], ["S", "1a", 0.7369, 0.5426, 0.8579], ["S", "1a", 0.6951, 0.0545, 0.8178], ["S", "1a", 0.7344, 0.7481, 0.4193], ["S", "1a", 0.8348, 0.449, 0.6222], ["S", "1a", 0.8597, 0.1148, 0.2108], ["S", "1a", 0.9642, 0.2682, 0.0129], ["S", "1a", 0.9129, 0.6278, 0.2196], ["S", "1a", 0.9496, 0.8016, 0.831], ["S", "1a", 0.9826, 0.4918, 0.4129], ["S", "1a", 0.9939, 0.9854, 0.4049]], "relaxed_in": "r²SCAN+rVV10", "before_relaxation": {"source": "a calculated one from the Materials Project", "space_group": "P1", "cell": {"a": 7.02, "b": 12.036, "c": 14.628, "alpha": 98.12, "beta": 103.64, "gamma": 90.33}, "sites": [["Ba", "1a", 0, 0, 0], ["Ba", "1a", 0.0225, 0.6229, 0.0056], ["Ba", "1a", 0.1369, 0.3754, 0.2196], ["Ba", "1a", 0.232, 0.7417, 0.4016], ["Ba", "1a", 0.3395, 0.4475, 0.6097], ["Ba", "1a", 0.4279, 0.803, 0.7922], ["Ba", "1a", 0.5322, 0.1967, 0.0114], ["Ba", "1a", 0.6438, 0.8758, 0.2155], ["Ba", "1a", 0.7319, 0.2418, 0.4004], ["Ba", "1a", 0.8363, 0.936, 0.6078], ["Ba", "1a", 0.9235, 0.3074, 0.7896], ["Nb", "1a", 0.1701, 0.0434, 0.2684], ["Nb", "1a", 0.2882, 0.0977, 0.5039], ["Nb", "1a", 0.3889, 0.1296, 0.7367], ["Nb", "1a", 0.6598, 0.5584, 0.271], ["Nb", "1a", 0.7947, 0.5855, 0.5044], ["Nb", "1a", 0.8993, 0.6341, 0.7395], ["S", "1a", 0.0794, 0.6952, 0.6109], ["S", "1a", 0.0876, 0.1875, 0.6062], ["S", "1a", 0.1365, 0.8678, 0.1777], ["S", "1a", 0.1788, 0.3502, 0.0045], ["S", "1a", 0.1852, 0.0648, 0.8224], ["S", "1a", 0.1895, 0.5553, 0.8112], ["S", "1a", 0.2315, 0.239, 0.4], ["S", "1a", 0.3312, 0.9463, 0.6071], ["S", "1a", 0.3686, 0.1283, 0.1888], ["S", "1a", 0.3769, 0.6253, 0.1892], ["S", "1a", 0.4356, 0.3132, 0.807], ["S", "1a", 0.4699, 0.9905, 0.3944], ["S", "1a", 0.4869, 0.4972, 0.4027], ["S", "1a", 0.4886, 0.9361, 0.0023], ["S", "1a", 0.5827, 0.1888, 0.6049], ["S", "1a", 0.6021, 0.6941, 0.6136], ["S", "1a", 0.6354, 0.3702, 0.2091], ["S", "1a", 0.6502, 0.7901, 0.0045], ["S", "1a", 0.6832, 0.5571, 0.8125], ["S", "1a", 0.6871, 0.0599, 0.8135], ["S", "1a", 0.7306, 0.7371, 0.4013], ["S", "1a", 0.833, 0.4428, 0.6073], ["S", "1a", 0.8739, 0.1208, 0.1939], ["S", "1a", 0.8811, 0.3505, 0.004], ["S", "1a", 0.8963, 0.6259, 0.2035], ["S", "1a", 0.9556, 0.8102, 0.8299], ["S", "1a", 0.9854, 0.4933, 0.4047], ["S", "1a", 0.9909, 0.9886, 0.3947]]}}, "notes_on_the_results": {"notes": ["The crystal's relaxation moved far from the starting structure.", "Through its 9 to 12 S, each Ba shares faces with 6 to 8 Ba and 1 to 6 Nb, edges with 0 to 3 Ba and 0 to 1 Nb, and corners with 5 to 9 Ba and 3 Nb. Through its 6 S, each Nb shares faces with 5 to 7 Ba and 1 to 2 Nb, edges with 0 to 2 Ba, and corners with 4 to 6 Ba.", "Started from a learned potential's guess instead, DFT ends with 40 of the 45 atoms over 0.15 Å from the places that are given, by up to 1.24 Å for S, in a cell that is strained by up to 4%. That is 357 meV higher for all 45 atoms together, though on another k-mesh.", "Another structure of this formula, one from the Materials Project in space group P1 too but with its atoms arranged differently, lies 8 meV per atom above the crystal.", "No moments survive from a start with parallel spins.", "The band gap is indirect, from the zone-boundary point k = (0, 0.5, −0.5) to Γ. The least direct gap lies at Γ. Here k is in the reciprocal axes of the conventional cell.", "At its size, the gap in r²SCAN+rVV10 is typically 20 to 40% too narrow, by our tests, and can be under half the real one."], "on_the_method": {"known_error": "On compounds with a large volume per atom in our tests, it missed measured formation enthalpies by 0.06 eV per atom and volumes by 1.7% on average. Its competing phases and elements may have used any of our builds. Put on one zero, their energies agreed within 0.13 meV per atom in nine of ten, but about one magnetic run in fifty ended in another state."}}, "run_times": {"relaxation_and_ground_state": ["The learned potential PET-MAD, first guess at the structure, which DFT may not use (45 atoms): 17 s on 4 vCPUs (Intel Xeon).", "r²SCAN+rVV10 single point, 7 runs (45 atoms): from 31 s to 1.9 min (both of those: 48 k-points) on 16 vCPUs, summing to 6.1 min.", "r²SCAN+rVV10 relaxation, 3 runs (45 atoms): from 51 s (12 k-points, 17 steps) to 4.4 min (20 k-points, 10 steps) on 16 vCPUs, summing to 6.4 min.", "r²SCAN+rVV10 single point with band energies, 2 runs (45 atoms, 24 k-points): 2.7 min (bands at 29 k-points) and 4.0 min (bands at 104 k-points) on 16 vCPUs (Intel Xeon).", "Together these used 5.2 vCPU-hours."]}}